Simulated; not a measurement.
{"formula": "La4Ti9Si4O30", "space_group": "C2/m", "property": "band gap", "method": {"name": "HSE06, without phonons or spin–orbit coupling", "program": "dft", "known_error": "In our tests HSE06 and r²SCAN disagreed on which magnets are half-metals, as on Co₂MnSi and Co₂FeSi, and we have no test of one spin's gap against measurement."}, "notes": ["HSE06 exaggerates a metal's splitting of the spins, and can make a half-metal of one that really has no such gap, or no moments.", "The calculation keeps the crystal's symmetry, so it could miss a gap that needs orbitals or charges to order, or atoms to pair.", "The remaining notes are on the crystal's structure and ground state.", "r²SCAN+U can choose the wrong magnetic order, or give one to a crystal that really has none.", "A U can give moments to a compound with one d electron that really has none, as it does the metal SrVO₃, and VO₂, whose ions really pair."], "caution": "The crystal's structure or ground state is in some doubt; see the notes after the results.", "structure": {"cell": {"a": 13.598, "b": 5.757, "c": 14.246, "beta": 95.38}, "sites": [["La", "4i", 0.2003, 0, 0.1853], ["La", "4i", 0.4833, 0, 0.1895], ["Ti", "2a", 0, 0, 0], ["Ti", "4i", 0.0967, 0, 0.3831], ["Ti", "4i", 0.3686, 0, 0.6181], ["Ti", "8j", 0.1361, 0.2652, 0.6101], ["Si", "4i", 0.1513, 0, 0.821], ["Si", "4i", 0.3511, 0, 0.9645], ["O", "4i", 0.039, 0, 0.6185], ["O", "4i", 0.0549, 0, 0.878], ["O", "4i", 0.2338, 0, 0.616], ["O", "4i", 0.2506, 0, 0.8929], ["O", "4i", 0.2599, 0, 0.3674], ["O", "4i", 0.333, 0, 0.0734], ["O", "4i", 0.4625, 0, 0.3648], ["O", "8j", 0.0901, 0.2689, 0.0677], ["O", "8j", 0.1047, 0.2512, 0.2849], ["O", "8j", 0.1213, 0.2533, 0.4744], ["O", "8j", 0.1533, 0.2378, 0.7599]], "relaxed_in": "r²SCAN+U (U = 1.4 eV on Ti)", "starting_structure": "a calculated one from the Materials Project"}, "values": {"band_gap_eV": 0.0, "gap_of_one_spin_eV": 4.63, "sizes_of_the_largest_moments_within_atomic_spheres_μB": {"Ti": 0.7}}, "ground_state": {"method": "r²SCAN+U", "program": "dft", "energy_above_hull_meV_per_atom": 0, "band_gap_eV": 0.0, "magnetic_order": "ferromagnetic", "kind_of_order_is_decided_in_this_method": false}, "notes_on_the_results": {"notes": ["It is a half-metal in HSE06: the minority spin has a gap of 4.63 eV, with the Fermi level about 3.7 eV above the gap's lower edge.", "In r²SCAN+U it is a half-metal too.", "The remaining notes are on the crystal's structure and ground state.", "The magnetic order is undecided, since the lowest states are too close to rank with confidence.", "The ground state's Fermi level lies about 1.3 eV above a gap of about 1.8 eV, with 4 electrons between them for every 47 atoms.", "The crystal comes out as a metal with its U, which suits insulators: a U favours moments, and an order of charges or orbitals that would open a gap can be missed."]}, "run_times": {"this_property": ["HSE06 single point with band energies, 2 runs (47 atoms, 30 k-points, bands at 9 k-points, spin-polarised): 35 min to 1.8 h each on 32 vCPUs (AMD EPYC).", "PBEsol+U single point, 2 runs (47 atoms, 9 k-points, spin-polarised): 60 to 69 s each on 4 vCPUs (AMD EPYC).", "PBEsol+U search for the lowest filling of the orbitals (47 atoms, 9 k-points, spin-polarised, light settings): 7.1 min on 16 vCPUs (AMD EPYC).", "Together these used 79 vCPU-hours."]}}